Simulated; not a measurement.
{"property": "adsorption energy beyond DFT", "adsorbate": "pyridine", "adsorbate_name": "pyridine", "adsorbate_formula": "C5H5N", "surface": "bare Cu(111)", "series": ["Adsorption of aromatic rings on bare Cu(111), changing the ring", "Adsorption of pyridine on the close-packed faces of bare metals, changing the metal", "Adsorption of pyridine on bare Cu, changing the face", "Adsorption of pyridine on the metals, nitrides and oxides that meet in selective deposition, changing the surface"], "definition": "The energy of the slab with one adsorbate, less those of the relaxed clean slab and the free adsorbate, so that a negative one means binding. It has no zero-point, thermal or spin–orbit term.", "slab": "The slab was cut from the bulk crystal, with 4 atomic layers. The lowest 2 are held at the bulk's places. Its cell has 64 Cu, and one adsorbate on one side, which is 1.14 per nm².", "structures": "A value beyond DFT is from single points on r²SCAN+rVV10's lattice and structures, and not at its own minimum. The structure with the adsorbate is the lowest found in which it stays whole, from poses that learned potentials proposed. Its N is bonded to 1 Cu of the surface.", "methods": {"RPA": "Exact exchange and the RPA's correlation on PBEsol's orbitals, with PAW, cutoffs of 570 eV for the orbitals and 200 eV for the response, and the DFT code's own corrections for that cutoff and for the mesh. It takes the whole slab, without spin, in a cell 26 Å high, with a shifted 2×2 mesh, and the free adsorbate in a box. The slab has Fermi–Dirac smearing of 0.1 eV.", "the functionals": "Plane-wave PAW DFT, with a dipole correction and Gaussian smearing of 0.2 eV, extrapolated to none. r²SCAN+rVV10 relaxed the slabs at a cutoff of 570 eV with a shifted 2×2 mesh, and their energies are single points with a shifted 4×4 mesh. rev-vdW-DF2 and vdW-DF2 each relaxed the lowest structure and its references again, with no search of its own (so a looser form may be lower in it) and with the slab scaled to its own lattice, at 510 eV (570 for vdW-DF2). The free adsorbate is in a box, at Γ with 0.01 eV of smearing, relaxed from a conformer that the learned potential OrbMol chose. The DFT code's cutoffs are the middle of a smooth edge, and its single points have its search for lower electronic states. The slab's runs have no spin."}, "known_errors": {"beyond DFT": "Against 16 measured energies of NH₃ and small organic molecules on Cu, Ag, Au and Pt, RPA erred by 0.12 eV (18%) on average, and missed our marks for changes between like cases; r²SCAN+rVV10 erred by 0.22 eV (31%) in the same cases. In tests of convergence alone, a finer mesh or a higher response cutoff moved the RPA by 0.01 eV (1%) on average.", "the functionals": "Against 16 measured energies of NH₃ and small organic molecules on Cu, Ag, Au and Pt, r²SCAN+rVV10 failed our check. It missed them by 0.22 eV on average (31% of their mean), always binding too strongly, and changes between like cases by 0.22 eV (42%). The other methods' errors in the energies were 11% in rev-vdW-DF2, 34% in vdW-DF2 and 55% in RPBE (4 cases). Against the RPA on its own structures, on Cu, Ru, Mo and TiN, r²SCAN+rVV10 bound molecules more strongly by 0.42 eV on average (44%, in 38 cases), and atoms and radicals by 0.45 eV (12%, in 17). rev-vdW-DF2 did so by 21% and 13%. In 70 random cases, two searches that were at least as thorough as this one differed by over 0.05 eV in five (by up to 1.2 eV, or about 50%), and in a sixth only one of them found a minimum with the molecule whole. So a lower structure is missed in a few per cent or more. In 25 cases, 1.3 to 2 times the area moved the energy by 0.02 eV on average (1%), and 0.19 at most. On ten metallic faces two more held layers moved CO's and O's energies by 0.06 eV on average (2%), and by 0.13 at most."}, "adsorption_energy_eV": {"RPA": -0.71, "r²SCAN+rVV10": -0.98, "rev-vdW-DF2": -0.8, "vdW-DF2": -0.59}, "agreement": "All the methods agree on the sign.", "structure": {"about": "In Å, from the slab's nearest atom, with z along the outward normal.", "cell_ang": [[10.07, 0.0, 0.0], [-5.035, 8.721, 0.0], [0.0, 0.0, 27.0]], "adsorbate": ["C -0.02 0.01 4.84", "C -0.08 -1.18 4.14", "C -0.07 -1.14 2.75", "N 0.00 0.00 2.06", "C 0.06 1.15 2.75", "C 0.05 1.20 4.13", "H -0.02 0.01 5.93", "H -0.13 -2.14 4.64", "H -0.12 -2.05 2.16", "H 0.11 2.06 2.15", "H 0.10 2.16 4.63"], "nearest_atoms_of_the_slab": ["Cu 0.00 0.00 0.00", "Cu 1.27 2.21 -0.22", "Cu -1.28 -2.20 -0.21", "Cu -1.27 2.21 -0.21", "Cu 1.28 -2.20 -0.21", "Cu 0.00 4.37 -0.18", "Cu 0.00 -4.36 -0.18", "Cu -2.54 0.00 -0.19", "Cu 2.54 0.00 -0.19", "Cu 2.52 4.36 -0.17"]}, "run_times": ["the RPA on PBEsol's orbitals, in the DFT code (75 atoms): 165 s on one H200.", "the RPA on PBEsol's orbitals, in the DFT code (64 atoms): 168 s on one H100.", "the RPA on PBEsol's orbitals, for the free adsorbate, in the DFT code (11 atoms): 29 s on one H200."]}